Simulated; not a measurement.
{"reaction": "BCl2I → BClI + Cl", "what": "Loss of Cl from dichloroiodoborane as a radical, in the gas", "about": "Each species is calculated as one uncharged molecule in vacuum, in its lowest form found, whatever its form in a real solid, liquid or vapour. Molecules are chosen to fill series, and some have never been made.", "series": ["Loss of Cl from MCl2I as a radical, in the gas", "Loss of X from BIX2 as a radical, in the gas", "Loss of Cl from BCl2Z as a radical, in the gas"], "method": {"program": "The DFT code, in Gaussian basis sets, with all electrons and scalar relativity (X2C).", "structures": "Shapes, conformers and spins were searched with the learned potential OrbMol-v2. The lowest few of each spin were then relaxed in PBE0-D3(BJ), which also gave the harmonic vibrations. That used x2c-TZVPPall on C and H, and the energies' basis on other atoms.", "energies": "Single points on those structures, each with a search for lower electronic states, in x2c-TZVPPall (quadruple zeta from K on) with added diffuse functions, and with no counterpoise correction. Open shells are unrestricted, and so is a singlet where that lowers it. Each species has the spin that is lowest in ωB97M-V, which is the main method. ωB97M(2) is a double hybrid.", "CCSD(T)": "On restricted Hartree–Fock orbitals, in x2c-TZVPPall, plus MP2's change on going to x2c-QZVPPall with added diffuse functions. Hf to Hg instead have cc-pwCVTZ-PP and cc-pwCVQZ-PP, with core potentials. The valence is correlated, with any shells just under it, and the rest is frozen. It isn't extrapolated to a complete basis.", "thermal_terms": "An ideal gas at 1 bar, of rigid rotors with PBE0-D3(BJ)'s unscaled harmonic vibrations. The entropy of modes under about 100 cm⁻¹ is damped by Grimme's formula. Only one conformer counts, so entropies and free energies of floppy molecules are rough. All the methods share these terms, and the spin–orbit shift.", "charges_and_bond_orders": "Intrinsic charges and spin populations come from the DFT code's own form of intrinsic atomic orbitals, and bond orders are Wiberg–Mayer indices in similar orbitals.", "spin_orbit_coupling": "Its shift is that of self-consistent two-component PBE0, in a triple-zeta basis with spin–orbit core potentials on heavy atoms. A light degenerate radical has its first-order lowering instead, and a free F, Cl or Br atom has its hydride's shift plus that lowering (an atom's from the DFT code's built-in PBE atom)."}, "check_against_measurements": "This reaction counts as unchecked, as the check had too few cases like it. On 36 measured main-group bond enthalpies (nearly all to H, halogens or alkyls, and none of them to Ga or In), ωB97M-V is off by a mean of 10 kJ/mol (3.1%), and passes the marks that were set beforehand.", "check_of_the_search": "Of 139 random reactions that were searched again, with 2.5 times the effort and other random starts, 0 of 263 species and 2 of 32 saddles came out over 4 kJ/mol lower. The largest fall in a barrier was 41 kJ/mol (13%). The reaction enthalpies moved by a mean of 0.1 kJ/mol (0.04%). That leaves out 1 whose repeat hadn't ended.", "products_less_reactants": {"enthalpy_at_298_K_kJ_per_mol": {"ωB97M-V": 496.6, "PBE0-D3(BJ)": 481.5, "r²SCAN-D4": 473.3, "ωB97M(2)": 491.0, "CCSD(T)": 479.9}, "agreement": "The 5 values agree on its sign. They span 23 kJ/mol, or 5% of ωB97M-V's.", "its_parts_kJ_per_mol": {"ωB97M-V electronic energy": 504.9, "spin–orbit shift": -3.9, "PBE0-D3(BJ) zero-point energy": -7.9, "heating to 298 K": 3.4}, "PBE0-D3(BJ)_entropy_at_298_K_J_per_mol_K": 142, "ωB97M-V_Gibbs_energy_at_1_bar_kJ_per_mol": {"298 K": 454, "500 K": 425, "700 K": 396}, "D3(BJ)_dispersion's_part_of_PBE0's_value_kJ_per_mol": 5.7}, "the_broken_bond_in_PBE0-D3(BJ)": {"ligand": "Cl", "distances_Å": {"B–Cl": 1.735}, "bond_order": 1.23, "relaxed_force_constant_N_per_m": 360, "ligand's_intrinsic_charge_e": -0.03, "ligand's_Bader_charge_e": -0.69, "electronic_energy_to_part_the_unrelaxed_fragments_kJ_per_mol": 492, "their_relaxation_afterwards_kJ_per_mol": {"the rest": -3, "the ligand": 0}}, "ceilings_on_the_rate": {"method": "A rough ceiling, as no path was searched: the equilibrium constant, times the rate at which the two products would rejoin if every collision of hard spheres 5 Å across did so, and at most kT/h. A barrier to rejoining, a change of spin or the need to line up makes the real rate lower, perhaps by powers of ten. It's the forward rate alone, in the high-pressure limit, so a small molecule at a reactor's pressure can be far slower, and a surface far faster. The rates aren't checked against measurements, and an error of 10 kJ/mol changes one 8-fold at 300 °C. The methods share their entropies, whose error can be tenfold too, and isn't in the spread.", "200 °C": {"log10_of_the_rate_per_s": {"ωB97M-V": -37.5, "PBE0-D3(BJ)": -35.9, "r²SCAN-D4": -35.0, "ωB97M(2)": -36.9, "CCSD(T)": -35.7}, "spread_across_methods_in_powers_of_ten": 2.6, "in_ωB97M-V": {"set_by": "the products' parting", "ΔH_kJ_per_mol": 497, "log10_of_the_prefactor_of_exp(−ΔH/RT)_per_s": 17.4}}, "300 °C": {"log10_of_the_rate_per_s": {"ωB97M-V": -28.0, "PBE0-D3(BJ)": -26.6, "r²SCAN-D4": -25.9, "ωB97M(2)": -27.5, "CCSD(T)": -26.5}, "spread_across_methods_in_powers_of_ten": 2.1, "in_ωB97M-V": {"set_by": "the products' parting", "ΔH_kJ_per_mol": 497, "log10_of_the_prefactor_of_exp(−ΔH/RT)_per_s": 17.3}}, "400 °C": {"log10_of_the_rate_per_s": {"ωB97M-V": -21.3, "PBE0-D3(BJ)": -20.1, "r²SCAN-D4": -19.5, "ωB97M(2)": -20.9, "CCSD(T)": -20.0}, "spread_across_methods_in_powers_of_ten": 1.8, "in_ωB97M-V": {"set_by": "the products' parting", "ΔH_kJ_per_mol": 497, "log10_of_the_prefactor_of_exp(−ΔH/RT)_per_s": 17.3}}}, "species": [{"species": "BCl2I", "name": "dichloroiodoborane", "formula": "BCl2I", "spin": "singlet", "starts_relaxed": {"by the learned potential": 16, "by DFT, until clearly higher": 3}, "in_PBE0-D3(BJ)": {"bonds_to_the_centre": [{"ligand": "Cl", "count": 2, "distances_Å": {"B–Cl": 1.735}, "bond_order": 1.23, "relaxed_force_constant_N_per_m": 360, "ligand's_intrinsic_charge_e": -0.03}, {"ligand": "I", "count": 1, "distances_Å": {"B–I": 2.118}, "bond_order": 1.23, "relaxed_force_constant_N_per_m": 230, "ligand's_intrinsic_charge_e": 0.08}], "angles_degrees": {"Cl–B–Cl": [120], "Cl–B–I": [120]}, "centre's_charge_e": {"intrinsic": -0.01, "Bader": 1.61}, "dipole_moment_D": 0.11, "highest_filled_level_eV": -7.91, "orbital_gap_eV": 5.86, "zero_point_energy_kJ_per_mol": 17.8, "entropy_at_298_K_J_per_mol_K": 319, "strongest_harmonic_infrared_bands_[cm⁻¹,km/mol]": [[382, 3], [406, 1], [845, 350], [965, 288]], "atoms_Å": "B 0.000 0.000 0.000; Cl -1.650 -0.532 -0.055; Cl 0.895 -0.104 1.482; I 0.921 0.776 -1.742"}}, {"species": "BClI", "name": "chloroiodoboron", "formula": "BClI", "spin": "doublet", "⟨S²⟩_in_ωB97M-V": 0.753, "starts_relaxed": {"by the learned potential": 8, "by DFT, until clearly higher": 3}, "in_PBE0-D3(BJ)": {"bonds_to_the_centre": [{"ligand": "Cl", "count": 1, "distances_Å": {"B–Cl": 1.712}, "bond_order": 1.39, "relaxed_force_constant_N_per_m": 381, "ligand's_intrinsic_charge_e": 0.01}, {"ligand": "I", "count": 1, "distances_Å": {"B–I": 2.098}, "bond_order": 1.39, "relaxed_force_constant_N_per_m": 224, "ligand's_intrinsic_charge_e": 0.13}], "angles_degrees": {"Cl–B–I": [127]}, "centre's_charge_e": {"intrinsic": -0.14, "Bader": 0.95}, "centre's_intrinsic_spin_population": 0.85, "dipole_moment_D": 0.42, "highest_filled_level_eV": -6.21, "orbital_gap_eV": 3.9, "zero_point_energy_kJ_per_mol": 10.0, "entropy_at_298_K_J_per_mol_K": 296, "strongest_harmonic_infrared_bands_[cm⁻¹,km/mol]": [[536, 23], [934, 362]], "atoms_Å": "B 0.000 0.000 0.000; Cl 0.714 0.447 -1.490; I 0.812 -1.287 1.445"}}, {"species": "Cl", "name": "chlorine atom", "formula": "Cl", "smiles": "[Cl]", "spin": "doublet", "⟨S²⟩_in_ωB97M-V": 0.752}], "run_times": ["search over shapes, conformers and spins, with the learned potential OrbMol-v2, 2 runs (3 to 4 atoms): 11 to 14 s each on 4 vCPUs (AMD EPYC).", "PBE0-D3(BJ) relaxations and vibrations, in the DFT code, 3 runs (1 to 4 atoms): 5 to 155 s each on 4 vCPUs (AMD EPYC, Intel Xeon).", "single points in four functionals, with PBE0's charges and bond orders, in the DFT code, 3 runs (1 to 4 atoms): 7 to 47 s each on 4 vCPUs (AMD EPYC, Intel Xeon).", "PBE0 single points without and with spin–orbit coupling, in the DFT code, 3 runs (2 to 4 atoms): 3 to 24 s each on 4 vCPUs (AMD EPYC).", "CCSD(T) in a triple-zeta basis, and MP2 in a quadruple-zeta one, in the DFT code, 2 runs (3 to 4 atoms): 14 to 16 s each on 8 vCPUs (AMD EPYC).", "CCSD(T) in a triple-zeta basis, and MP2 in a quadruple-zeta one, in the DFT code (1 atoms): 4 s on 4 vCPUs (AMD EPYC).", "PBE0-D3(BJ) single points of the two unrelaxed fragments, in the DFT code (3 atoms): 9 s on 4 vCPUs (AMD EPYC)."]}